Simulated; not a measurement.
{"formula": "BeAl2O4", "space_group": "Pnma", "property": "the band gap in LAK, TASK, mTASK or HLE17, semilocal stand-ins for a hybrid", "method": {"name": "a meta-GGA made for gaps, starting from the crystal as relaxed in r²SCAN", "program": "VASP 6.6.1", "settings": {"functional": "HLE17"}, "run_in": "HLE17", "in_general": "Each meta-GGA is self-consistent on the ground state's structure and magnetic order, without spin–orbit coupling. In our tests against measured gaps, mean errors for s–p semiconductors and wide-gap insulators were: TASK +0.1 and −0.5 eV, mTASK +0.4 and +0.5, LAK −0.2 and −2.4, HLE17 −0.3 and −1.7, and r²SCAN −0.6 and −2.5. All were low for oxides with empty d shells, and TASK averaged −0.7 in oxides and fluorides. VASP gives the levels, and our own scripts find the band edges. Any check in GPAW calls Libxc through a wrapper of our own for LAK and HLE17, and makes some of its PAW files afresh.", "caveats": ["HLE17's authors scaled its exchange and correlation empirically, partly to match semiconductors' measured band gaps, and this crystal may have been among those used."]}, "values": {"band_gap_in_HLE17_in_eV": 7.34, "excess_of_the_least_direct_gap_over_the_band_gap_in_HLE17_in_eV": 0}, "structure": {"cell": {"a": 9.403, "b": 5.473, "c": 4.422}, "sites": [["Be", "4c", 0.0925, 0.25, 0.4328], ["Al", "4a", 0, 0, 0], ["Al", "4c", 0.2726, 0.25, 0.9949], ["O", "4c", 0.0903, 0.25, 0.7868], ["O", "4c", 0.4333, 0.25, 0.241], ["O", "8d", 0.1632, 0.0157, 0.2568]], "relaxed_in": "r²SCAN", "starting_structure": "a measured one from the Crystallography Open Database"}, "notes_on_the_results": {"notes": ["Band gap in HLE17, by VASP, on the structure that r²SCAN gave: 7.34 eV, direct, at Γ.", "Band gap in r²SCAN itself, by our DFT code in the ground state: 7.35 eV, direct, at Γ."]}, "run_times": {"this_calculation": ["VASP, HLE17 ground state and band-edge search (28 atoms, 48 k-points): 3.5 min on 16 vCPUs (Intel Xeon)."]}}